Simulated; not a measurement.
{"formula": "TlCu(SeO4)(OH)", "space_group": "P2_1/m", "property": "band gap and magnetic moments under pressure", "method": {"name": "r²SCAN, from cells of slightly less and more volume with the shape and atoms relaxed, at 0 K", "program": "dft", "known_error": "In our tests of r²SCAN on nine mostly stiff crystals without moments, the gap's dE/d ln V was on average 1.0 eV from the measured one and its dE/dP 7 meV per GPa, though a soft crystal's error per GPa can be many times that, and those tests say nothing of a magnet's slopes."}, "notes": ["The slopes leave out spin–orbit coupling, which can change them.", "The remaining notes are on the crystal's structure and ground state.", "r²SCAN can choose the wrong magnetic order, or give one to a crystal that really has none."], "caution": "Some of these results are doubtful; see the notes after them.", "values": {"gap_slope_with_pressure_meV_per_GPa": null, "gap_slope_with_log_volume_eV": 0.59, "least_direct_gap_slope_with_log_volume_eV": 0.69, "log_moment_slope_with_log_volume": 0.0, "hydrostatic_bulk_modulus_GPa": null}, "structure": {"cell": {"a": 4.58, "b": 5.933, "c": 9.127, "beta": 94.81}, "sites": [["Tl", "2e", 0.0925, 0.25, 0.3842], ["Cu", "2a", 0, 0, 0], ["H", "2e", 0.4003, 0.25, 0.1048], ["Se", "2e", 0.4874, 0.25, 0.7709], ["O", "2e", 0.1878, 0.25, 0.1014], ["O", "2e", 0.6632, 0.25, 0.6226], ["O", "2e", 0.7332, 0.25, 0.9231], ["O", "4f", 0.2934, 0.0198, 0.7859]], "relaxed_in": "r²SCAN", "starting_structure": "a measured one from the Crystallography Open Database"}, "ground_state": {"method": "r²SCAN", "program": "dft", "energy_above_hull_meV_per_atom": 0, "band_gap_eV": 1.56, "band_gap_with_spin_orbit_eV": 1.55, "magnetic_order": "antiferromagnetic"}, "notes_on_the_results": {"notes": ["With 2% less and more volume (steps of 0.02 in ln V), and the shape and atoms relaxed, in the same magnetic order, the pressure changes by +0.65 and −0.51 GPa, which is a bulk modulus of 29.0 GPa. Each 1% of volume changes a by 0.33%, b by 0.11% and c by 0.58%, and the angles too. Since layers, chains and molecules are too easily squeezed without dispersion forces, that modulus can't be trusted, and nor can a slope per GPa, so neither counts as a result.", "The r²SCAN gap changes by −11 meV when squeezed and by +12 meV when stretched, so dE/d ln V is 0.59 eV and dE/dP is −20.2 meV per GPa.", "The least direct gap changes by −13 meV when squeezed and by +14 meV when stretched, so its dE/d ln V is 0.69 eV and its dE/dP is −23.8 meV per GPa.", "The integral of the spin density's size, which is 0.10 μB per atom, changes by +0.01% when squeezed and by −0.01% when stretched, so d ln m/d ln V is 0.00.", "A slope of under 1 eV in the volume is within the method's error, so even its sign is unsure.", "The remaining notes are on the crystal's structure and ground state.", "Without a U, the gap in r²SCAN of a compound with moments on an open d shell can be several times too narrow."]}, "run_times": {"this_property": ["r²SCAN relaxation in a fixed cell, 9 runs (36 atoms, 72 k-points, spin-polarised): from 22 s (1 step) to 95 s (7 steps) on 16 vCPUs (AMD EPYC), summing to 9.3 min.", "r²SCAN single point with band energies, 3 runs (36 atoms, 72 k-points, bands at 34 k-points, spin-polarised): 30 to 34 s each on 16 vCPUs (AMD EPYC), summing to 95 s.", "Together these used 2.9 vCPU-hours."]}}